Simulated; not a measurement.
{"formula": "SrAl2SnS6", "space_group": "C2/c", "property": "Bader charges", "method": {"name": "r²SCAN+rVV10, with Bader's analysis of the density", "program": "our DFT code", "known_error": "In our tests on over 100 crystals, our DFT code's and VASP's mean charges of an element differed by 0.01 e in the median, and by about 0.3 e at most, in perchlorates, where our DFT code's match a calculation with all the electrons."}, "notes": ["Sites are numbered by element in the order of the structure's list, and are given only where an element's atoms differ by 0.05 e or more.", "A Bader charge is not an oxidation state: in a salt it's usually smaller, and in an alloy it also counts how the atoms share the space.", "Our own script averages the atoms' charges, and gives any maximum of the density on a bond between two like atoms of a non-metal or metalloid to those atoms.", "The values leave out spin–orbit coupling.", "The remaining notes are on the crystal's structure and ground state.", "The gap in r²SCAN+rVV10 is typically 20 to 30% too narrow, by our tests."], "caution": "The crystal's structure or ground state is in some doubt; see the notes after the results.", "structure": {"cell": {"a": 12.603, "b": 10.926, "c": 6.844, "beta": 107.04}, "sites": [["Sr", "4e", 0, 0.1713, 0.25], ["Al", "8f", 0.2078, 0.0922, 0.7697], ["Sn", "4e", 0, 0.6014, 0.25], ["S", "8f", 0.1039, 0.4078, 0.1369], ["S", "8f", 0.1442, 0.2774, 0.6475], ["S", "8f", 0.134, 0.0401, 0.0136]], "relaxed_in": "r²SCAN+rVV10", "starting_structure": "a calculated one from the Alexandria database"}, "values": {"mean_charges_e": {"Sr": 1.56, "Al": 2.36, "Sn": 1.7, "S": -1.33}, "charges_of_unlike_sites_e": {"S1": -1.19, "S2": -1.24, "S3": -1.56}, "mean_basin_volumes_Å3": {"Sr": 18.2, "Al": 5.1, "Sn": 15.8, "S": 30.2}}, "ground_state": {"method": "r²SCAN+rVV10", "program": "our DFT code", "energy_above_hull_meV_per_atom": 64, "magnetic_order": "none"}, "notes_on_the_results": {"notes": ["The remaining notes are on the crystal's structure and ground state.", "The crystal's relaxation moved far from the starting structure."]}, "run_times": {"this_property": ["Our DFT code, r²SCAN+rVV10 single point with Bader charges (20 atoms, 90 k-points): 12 s on 16 vCPUs (AMD EPYC)."]}}